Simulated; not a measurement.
{"formula": "La3CuGeSe7", "space_group": "P6_3", "property": "relaxed structure and formation energy", "method": {"name": "r²SCAN+rVV10", "program": "dft", "known_error": "On compounds with a large volume per atom in our tests, it missed measured formation enthalpies by 0.06 eV per atom and volumes by 1.7% on average. Its competing phases and elements may have used any of our builds. Put on one zero, their energies agreed within 0.13 meV per atom in nine of ten, but about one magnetic run in fifty ended in another state."}, "notes": ["A learned potential took the relaxation's first steps, and DFT finished it. No distortion of lower symmetry was looked for, except any that an order of spins or orbitals brings, so the crystal may be unstable against one.", "The hull is built from a list of measured and predicted phases of these elements, in the same method. Most of those were relaxed by a learned potential and then loosely by DFT, which in a few left the potential's cell as it was.", "In our tests the cohesive energies of 22 transition metals missed by 0.4 eV per atom on average, and a compound carries its elements' errors in proportion.", "A label such as Se1 counts that element's sites, in the structure's order.", "Our list of phases has no other structure of this formula, so none was compared.", "r²SCAN+rVV10 puts Cu's and Ag's filled d levels too high, so such a compound's gap is typically 0.6 to 1.1 eV too narrow, and can close."], "values": {"formation_energy_eV_per_atom": -1.645, "energy_above_hull_meV_per_atom": 0, "cohesive_energy_eV_per_atom": 4.96, "band_gap_eV": 1.53, "gap_is_direct": false, "least_direct_gap_eV": 1.57, "density_g_per_cm3": 6.0, "volume_Å3_per_atom": 25.51, "magnetic_order": "none", "dimensions_of_bonding": 3, "is_polar": true, "nearest_neighbours_Å": {"Ge–Se": 2.32, "Cu–Se": 2.37, "La–Se": 2.98}, "neighbours": {"La": "8 Se at 2.98 to 3.32 Å and 1 Cu at 3.35 Å", "Cu": "3 Se at 2.37 Å, 2 Cu at 3.08 Å and 3 La at 3.35 Å [CuSe₃ trigonal plane]", "Ge": "4 Se (1 at 2.32 and 3 at 2.37 Å) [GeSe₄ tetrahedron, angles 106 to 113°]", "Se1": "1 Ge at 2.32 Å and 3 La at 3.19 Å", "Se2": "1 Cu at 2.37 Å and 4 La (2 at 2.98, 1 at 3.13 and 1 at 3.32 Å)", "Se3": "1 Ge at 2.37 Å and 3 La (1 at 3.04, 1 at 3.15 and 1 at 3.23 Å)"}, "shortest_distances_of_other_pairs_Å": {"La–Ge": 3.88}, "lowest_mixture_of_other_formulas": [{"formula": "La6Ge3Se14", "space_group": "P3", "share_of_atoms": 0.426, "formation_energy_eV_per_atom": -1.666, "structure_is_by_analogy": true}, {"formula": "La2Se3", "space_group": "Pnma", "share_of_atoms": 0.318, "formation_energy_eV_per_atom": -2.356, "structure_is_by_analogy": true}, {"formula": "Cu3GeSe4", "space_group": "I-42m", "share_of_atoms": 0.222, "formation_energy_eV_per_atom": -0.299, "structure_is_from": "OQMD"}, {"formula": "La10Se19", "space_group": "P4_2/n", "share_of_atoms": 0.034, "formation_energy_eV_per_atom": -2.102, "structure_is_from": "the Materials Project"}], "energy_above_that_mixture_meV_per_atom": -48}, "measured": ["Measured at an unlisted temperature: a = 10.725 Å and c = 6.133 Å (Journal of Alloys and Compounds 335, 5, 2002; COD 1531982). The relaxed volume is 0.2% larger. In the measured cell, the relaxed fractional coordinates put every atom within 0.03 Å of its measured place.", "Measured: band gap 2.0 eV (hexagonal, approximate value).", "Measured: volume 25.46 Å³/atom (diffraction)."], "structure": {"cell": {"a": 10.718, "c": 6.154}, "sites": [["La", "6c", 0.1306, 0.3562, 0], ["Cu", "2a", 0, 0, 0.0274], ["Ge", "2b", "1/3", "2/3", 0.4147], ["Se", "2b", "1/3", "2/3", 0.7924], ["Se", "6c", 0.0926, 0.2524, 0.5165], ["Se", "6c", 0.1006, 0.5797, 0.2644]], "relaxed_in": "r²SCAN+rVV10", "before_relaxation": {"source": "a measured one from the Crystallography Open Database", "space_group": "P6_3", "cell": {"a": 10.725, "c": 6.133}, "sites": [["La", "6c", 0.1296, 0.3563, 0], ["Cu", "2a", 0, 0, 0.0308], ["Ge", "2b", "1/3", "2/3", 0.4151], ["Se", "2b", "1/3", "2/3", 0.794], ["Se", "6c", 0.0925, 0.2543, 0.5158], ["Se", "6c", 0.1014, 0.5807, 0.2646]]}}, "notes_on_the_results": {"notes": ["Through its 8 Se, La shares faces with 2 La, edges with 4 La, 1 Cu and 1 Ge, and corners with 6 La, 2 Cu and 2 Ge. Through its 3 Se, Cu shares edges with 3 La, and corners with 6 La. Through its 4 Se, Ge shares edges with 3 La, and corners with 6 La.", "The formation energy is relative to double hcp La, fcc Cu, diamond Ge and trigonal Se.", "The relaxed crystal is itself among the listed phases, one from the Materials Project, and the Materials Project or the COD lists a sample in its space group.", "No moments survive from a start with parallel spins.", "The band gap is indirect, from a point near k = (0, 0, 0.14) to a point near k = (0, 0, 0.35). At their nearest, the two edges' k-points lie 0.21 Å⁻¹ apart. The least direct gap lies at a point near k = (0, 0, 0.32). Here k is in the reciprocal axes of the conventional cell."]}, "run_times": {"relaxation_and_ground_state": ["The learned potential PET-MAD, first guess at the structure, which DFT may not use (24 atoms): 16 s on 4 vCPUs (Intel Xeon).", "r²SCAN+rVV10 single point, 2 runs (24 atoms): 61 s (36 k-points, spin-polarised) and 2.5 min (96 k-points) on 4 vCPUs.", "r²SCAN+rVV10 relaxation (24 atoms, 36 k-points, 5 steps): 2.3 min on 4 vCPUs (Intel Xeon Platinum 8488C).", "r²SCAN+rVV10 single point with band energies (24 atoms, 36 k-points, bands at 38 k-points): 29 s on 16 vCPUs (AMD EPYC).", "r²SCAN+rVV10 single point with band energies (24 atoms, 36 k-points, bands at 18 k-points): 3.0 min on 4 vCPUs (Intel Xeon Platinum 8259CL).", "Together these used 44 vCPU-minutes."]}}